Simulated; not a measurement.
{"formula": "SrZnGe", "space_group": "P6_3/mmc", "property": "electric field gradients and quadrupole couplings", "method": {"name": "r²SCAN", "program": "dft", "known_error": "In our tests on 74 crystals, 83 quadrupole couplings of various elements lay typically 10% from the measured ones, and within 25% four times in five, though small ones can be far off."}, "notes": ["The gradients are for atoms at rest. Vzz is the tensor's principal value of largest size. A coupling is the size of eQVzz/h, for the isotope's tabulated quadrupole moment Q (Stone, IAEA, INDC(NDS)-0833, 2021)."], "caution": "Some of these results are doubtful; see the notes after them.", "values": {"sites": {"Sr": {"Vzz_1e21_V_per_m2": -0.97, "asymmetry": 0.0, "isotope": "87Sr", "quadrupole_coupling_size_MHz": 7.17, "highest_NQR_line_MHz": 1.2}, "Zn": {"Vzz_1e21_V_per_m2": 11.2, "asymmetry": 0.0, "Vzz_axis": "along c", "isotope": "67Zn", "quadrupole_coupling_size_MHz": 32.9, "highest_NQR_line_MHz": 9.87}, "Ge": {"Vzz_1e21_V_per_m2": -1.94, "asymmetry": 0.0, "isotope": "73Ge", "quadrupole_coupling_size_MHz": 9.19, "highest_NQR_line_MHz": 1.53}}}, "structure": {"cell": {"a": 4.339, "c": 8.992}, "sites": [["Sr", "2a", 0, 0, 0], ["Zn", "2c", "1/3", "2/3", 0.25], ["Ge", "2d", "1/3", "2/3", 0.75]], "relaxed_in": "r²SCAN", "starting_structure": "a calculated one from the Open Quantum Materials Database"}, "ground_state": {"method": "r²SCAN", "program": "dft", "energy_above_hull_meV_per_atom": 0, "magnetic_order": "none"}, "notes_on_the_results": {"notes": ["At Sr and Ge, a coarser mesh of k-points may change the gradient by up to a quarter, or by 0.04 × 10²¹ V/m² where it is small.", "The remaining notes are on the crystal's structure and ground state.", "Learned potentials relaxed some other structures of this formula and put them higher, and DFT didn't calculate them, so one may still be lower."]}, "run_times": {"this_property": ["r²SCAN single point with electric field gradients (6 atoms, 3,249 k-points): 9 s on 16 vCPUs (AMD EPYC).", "r²SCAN single point with electric field gradients (6 atoms, 1,575 k-points): 15 s on 4 vCPUs (AMD EPYC).", "Together these used 3.4 vCPU-minutes."]}}